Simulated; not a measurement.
{"formula": "Zr4NiPt", "space_group": "I422", "property": "relaxed structure and formation energy", "method": {"name": "r²SCAN", "program": "dft", "known_error": "On alloys and other crystals with few anions or none in our tests, it missed measured formation enthalpies by 0.05 eV per atom and volumes by 1.5% on average. Its competing phases and elements may have used one too. Put on one zero, their energies agreed within 0.13 meV per atom in nine of ten, but about one magnetic run in fifty ended in another state."}, "notes": ["A learned potential took the relaxation's first steps, and DFT finished it. No distortion of lower symmetry was looked for, except any that an order of spins or orbitals brings, so the crystal may be unstable against one.", "The values with spin–orbit coupling rest on a further run, with no atom moved. All the others leave it out.", "The hull is built from a list of measured and predicted phases of these elements, in the same method. Most of those were relaxed by a learned potential and then loosely by DFT, which in a few left the potential's cell as it was.", "In our tests the cohesive energies of 22 transition metals missed by 0.4 eV per atom on average, and a compound carries its elements' errors in proportion.", "The states at the Fermi level are averaged over about 0.1 eV.", "The formation energy is relative to ω-Zr (lower in r²SCAN than its usual form), ferromagnetic fcc Ni and fcc Pt.", "Our list of phases has no other structure of this formula, so none was compared."], "values": {"formation_energy_eV_per_atom": -0.569, "energy_above_hull_meV_per_atom": 3, "cohesive_energy_eV_per_atom": 6.08, "band_gap_eV": 0.0, "states_at_fermi_level_per_eV_per_atom": 1.01, "unenhanced_sommerfeld_coefficient_mJ_per_K2_per_mol_of_atoms": 2.39, "density_g_per_cm3": 8.85, "volume_Å3_per_atom": 19.35, "magnetic_order": "none", "formation_energy_with_spin_orbit_eV_per_atom": -0.573, "band_gap_with_spin_orbit_eV": 0.0, "states_at_fermi_level_with_spin_orbit_per_eV_per_atom": 1.0, "dimensions_of_bonding": 3, "is_polar": false, "nearest_neighbours_Å": {"Ni–Pt": 2.66, "Zr–Pt": 2.81}, "neighbours": {"Zr": "2 Pt at 2.81 Å, 2 Ni at 2.81 Å and 11 Zr at 3.01 to 3.50 Å", "Ni": "2 Pt at 2.66 Å and 8 Zr at 2.81 Å", "Pt": "2 Ni at 2.66 Å and 8 Zr at 2.81 Å"}, "lowest_mixture_of_other_formulas": [{"formula": "Zr3Pt", "space_group": "I-42m", "share_of_atoms": 0.667, "formation_energy_eV_per_atom": -0.63, "structure_is_from": "our own calculations"}, {"formula": "ZrNi", "space_group": "Cmcm", "share_of_atoms": 0.333, "formation_energy_eV_per_atom": -0.456, "structure_is_from": "the Materials Project"}], "energy_above_that_mixture_meV_per_atom": 3}, "structure": {"cell": {"a": 6.603, "c": 5.325}, "sites": [["Zr", "8j", 0.3386, 0.8386, 0.25], ["Ni", "2a", 0, 0, 0], ["Pt", "2b", 0, 0, 0.5]], "relaxed_in": "r²SCAN", "before_relaxation": {"source": "a calculated one from the Alexandria database", "space_group": "I422", "cell": {"a": 6.646, "c": 5.329}, "sites": [["Zr", "8j", 0.3396, 0.8396, 0.25], ["Ni", "2a", 0, 0, 0], ["Pt", "2b", 0, 0, 0.5]]}}, "notes_on_the_results": {"notes": ["The relaxed crystal is itself among the listed phases, one from Alexandria.", "No lower state came from starting with parallel or opposed spins."]}, "run_times": {"relaxation_and_ground_state": ["The learned potential PET-OMat, first guess at the structure, which DFT may not use (6 atoms): 8 s on 4 vCPUs (AMD EPYC).", "r²SCAN single point, 18 runs: from 8 s (6 atoms, 320 k-points, light settings) to 44 s (6 atoms, 7×7×7 k-mesh, spin-polarised, light settings) on 4 vCPUs (AMD EPYC), summing to 6.9 min.", "r²SCAN relaxation (6 atoms, 7×7×7 k-mesh, 5 steps): 13 s on 4 vCPUs (AMD EPYC).", "r²SCAN single point with band energies (6 atoms, 360 k-points, bands at 216 k-points): 34 s on 4 vCPUs (AMD EPYC).", "r²SCAN single point with density of states (6 atoms, 6×6×6 k-mesh, 12×12×12 k-mesh for the density of states): 21 s on 4 vCPUs (AMD EPYC).", "r²SCAN+SOC single point with density of states (6 atoms, 6×6×6 k-mesh, 12×12×12 k-mesh for the density of states): 33 s on 16 vCPUs (AMD EPYC).", "Together these used 41 vCPU-minutes."]}}